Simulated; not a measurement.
{"material": "amorphous Sb₁₆As₁₄Se₇₀", "family": "infrared chalcogenide glasses", "design": {"base": "Se", "second": "Sb", "second_percent": 16, "third": "As", "third_percent": 14, "fourth": null, "fourth_percent": 0}, "nominal_atomic_percent": {"As": 14.0, "Sb": 16.0, "Se": 70.0}, "method": "One cell of this glass. A learned potential (a NEP) made a melt of about 100 atoms at 1400 K. The DFT code then cooled it on r²SCAN+rVV10's own forces, from 1200 to 300 K at 14 K/ps under 0.3 GPa, at Γ, with large-core PAW datasets, a cutoff of 300 eV, a smearing of 0.15 eV, steps of 10 fs and a loose convergence of the electrons. It then relaxed the atoms and the volume at 0 K, with its usual datasets. One cell's values scatter about the glass's. The load was chosen to bring six trial glasses near their measured densities when a learned potential cooled them. So fast a quench leaves more disorder than a real glass has, and the composition may really crystallise or unmix. The DFT code calculated the cells in r²SCAN+rVV10 at Γ, without spin. A cell counts as relaxed if no force is over 0.15 eV/Å. A learned potential proposes how the ions follow a strain or a field, and directions in which it slides are pinned. That can leave one cell's modulus a fifth too high. The moduli are Voigt's averages, an upper bound. Neighbours are counted within 0.4 Å of the sum of their covalent radii but not across four-membered rings, and their means are over the atoms. The mean bond length averages each kind of bond's median. The formation energy is from the elements' crystals, in the same build and at the same cutoff but on their own k-meshes, with no correction. The electrons' responses are plain r²SCAN's. ε∞ and the Born charges are by perturbation theory, on a shifted 2×2×2 mesh. The spectrum is the DFT code's, of independent electrons on a 2×2×2 mesh, with the empty bands raised by HSE06's shift. Tauc's line is fitted where α is 100,000 to 400,000 per cm. The index is at 1550 nm, from that spectrum alone. The index leaves out the defects' absorption, below the Tauc gap or under 0.25 eV in r²SCAN. From that cut up to the foot of the range of Tauc's fit, or to 0.2 eV above the cut if that is higher, ε₂ is capped by a curve of Tauc's form, (1 − cut/E)², which is scaled to meet the spectrum there, so that ε₂ falls to zero with no step. That shape is a choice. The cut, and the share of ε₂ that the cap keeps, are the whole glass's. A nearly gapless cell's index can be a fifth from the others'. In plain r²SCAN this cell's gap is 1.34 eV at Γ, but 1.21 eV on the spectrum's mesh, so a gap at Γ overstates its band gap.", "check_against_measurements": "None of these values has been checked against measurements.", "atoms_in_the_cell": {"As": 14, "Sb": 16, "Se": 70}, "density_g_per_cm3": 4.626, "youngs_modulus_gpa": null, "mean_coordination": 2.32, "mean_bond_length_angstrom": 2.49, "formation_energy_ev_per_atom": -0.067, "static_dielectric_constant": 13.219, "refractive_index": 2.855, "tauc_gap_ev": 1.593, "bulk_modulus_gpa": null, "shear_modulus_gpa": null, "electronic_dielectric_constant": 8.274, "hse06_gap_between_levels_at_gamma_ev": 1.803, "failures": [], "structure_relaxed_by_dft": {"cubic_cell_side_angstrom": 14.518, "positions_angstrom": {"As": [[2.618, 9.956, 8.95], [5.934, 11.629, 12.439], [4.012, 13.261, 9.791], [9.459, 10.822, 2.854], [7.468, 3.277, 8.614], [2.51, 1.749, 8.265], [5.576, 7.512, 8.369], [0.122, 10.958, 6.164], [0.164, 4.488, 5.496], [9.561, 0.298, 11.056], [14.303, 2.579, 10.858], [14.028, 1.376, 6.824], [9.234, 5.689, 12.694], [3.674, 7.443, 11.215]], "Sb": [[13.832, 7.896, 1.817], [5.476, 10.227, 4.763], [4.108, 13.309, 2.828], [10.011, 1.139, 6.538], [6.831, 13.537, 6.035], [4.585, 4.64, 1.001], [9.576, 6.335, 9.026], [2.134, 13.102, 12.601], [11.701, 11.777, 11.882], [7.487, 2.354, 13.587], [7.877, 7.754, 0.931], [0.031, 13.735, 3.753], [13.58, 13.086, 0.453], [0.689, 4.337, 1.974], [8.901, 10.203, 8.261], [11.404, 8.405, 5.193]], "Se": [[8.163, 9.336, 10.581], [12.554, 4.465, 7.946], [10.758, 0.1, 13.192], [3.78, 0.022, 5.109], [6.496, 12.371, 3.52], [13.32, 3.413, 14.403], [13.128, 9.255, 14.158], [13.144, 11.833, 2.677], [13.762, 0.792, 1.844], [0.173, 1.892, 13.152], [13.252, 5.448, 13.081], [10.954, 8.896, 2.572], [5.468, 5.45, 5.822], [5.371, 3.796, 13.213], [8.584, 7.857, 7.17], [3.882, 3.973, 4.99], [1.746, 6.026, 11.525], [5.655, 13.356, 14.097], [6.825, 1.477, 1.438], [9.387, 13.332, 5.603], [8.454, 3.408, 10.702], [3.4, 8.208, 7.477], [11.067, 1.955, 10.158], [6.307, 12.908, 10.408], [13.899, 7.503, 5.182], [2.67, 2.865, 1.293], [8.627, 2.421, 4.699], [10.275, 1.946, 3.085], [3.197, 10.986, 3.463], [9.213, 4.414, 7.288], [8.348, 9.834, 4.725], [8.006, 10.343, 0.974], [11.094, 5.442, 3.61], [0.553, 9.345, 12.857], [11.096, 9.299, 11.177], [2.141, 5.539, 4.532], [6.488, 6.482, 3.946], [0.832, 9.257, 4.615], [8.006, 0.878, 8.16], [4.655, 0.728, 8.58], [3.639, 11.01, 12.207], [6.579, 7.768, 13.197], [12.223, 10.8, 5.927], [12.083, 5.868, 1.493], [9.086, 4.205, 0.056], [5.945, 9.562, 9.587], [1.291, 6.505, 0.717], [1.174, 14.355, 7.663], [10.415, 12.862, 9.886], [11.493, 9.792, 8.857], [9.918, 7.678, 13.861], [11.953, 3.292, 4.044], [5.017, 8.168, 3.195], [12.796, 14.24, 5.617], [0.385, 4.644, 7.896], [13.126, 0.69, 9.894], [2.119, 1.975, 10.648], [6.45, 3.559, 2.454], [0.954, 2.244, 5.039], [0.24, 7.784, 11.102], [4.251, 7.416, 13.578], [5.887, 1.138, 4.863], [5.202, 5.916, 10.175], [9.961, 12.443, 13.711], [11.421, 5.11, 11.698], [3.57, 11.885, 7.817], [1.541, 12.282, 0.461], [4.079, 0.239, 13.077], [0.285, 9.885, 8.295], [12.043, 6.837, 8.217]]}}, "notes_on_the_results": {"why_null": "Values of youngs_modulus_gpa, bulk_modulus_gpa and shear_modulus_gpa that aren't known to be sound are left out."}, "run_times": ["melt and quench on a learned NEP in LAMMPS, and an anneal on PET-MAD-S 1.6, of which only 4 hot melts are used here, 6 runs (100 atoms): 1,200 to 1,239 s each on 4 vCPUs (AMD EPYC).", "r²SCAN+rVV10 dynamics in the DFT code, for one of a quench's four stages, 16 runs (100 atoms): 195 to 282 s each on one H100.", "r²SCAN+rVV10 relaxation, 4 runs (100 atoms): 128 to 791 s each on 8 vCPUs (AMD EPYC, Intel Xeon).", "r²SCAN optical spectrum and HSE06 levels in the DFT code, 4 runs (100 atoms): 142 to 424 s each on 16 vCPUs (AMD EPYC, Intel Xeon).", "r²SCAN+rVV10 elastic constants in the DFT code, with the ions' moves proposed by the learned potential PET-MAD-S 1.6, 4 runs (100 atoms): 172 to 596 s each on 16 vCPUs (AMD EPYC, Intel Xeon).", "r²SCAN response to a field in the DFT code, 4 runs (100 atoms): 21 to 24 s each on one H100.", "r²SCAN+rVV10 force constants in the DFT code, along moves proposed by the learned potential PET-MAD-S 1.6, 4 runs (100 atoms): 136 to 163 s each on 16 vCPUs (AMD EPYC)."]}